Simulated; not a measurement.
{"formula": "SmVO4", "space_group": "I4_1/amd", "property": "electronic permittivity and Born charges", "method": {"name": "HSE06 perturbation theory, with the ions held, on the structure from r²SCAN", "program": "our DFT code", "known_error": "In our tests of HSE06 on 19 crystals without moments, the electronic permittivity was typically 2% from the measured one, and at worst 35% too low, but no tested crystal had 4f in the core."}, "notes": ["The indices and the reflectance, at normal incidence, hold well below the gap and above the vibrations, and the polarisability is by Clausius and Mossotti's relation. A single permittivity is a mean over directions, and the single index and the reflectance follow from the mean electronic permittivity. The principal indices are listed lowest first, and the birefringence is their spread.", "Tensors have x along a and y in the plane of a and b, and a Born tensor is that of the atom at its site's listed position, with a row for each direction of the field.", "The structure's stability wasn't tested in HSE06.", "The remaining notes are on the crystal's structure and ground state.", "Sm is calculated as trivalent, with its 4f electrons held in the core, so their moment and levels are left out. Its PAW file is pslibrary's, regenerated with an added f projector that was set by agreement with VASP.", "Sm's empty 4f level may really lie below the conduction band, and narrow the gap.", "The gap in r²SCAN is usually too narrow, unless a real 4f level lies inside it."], "values": {"electronic_permittivity": 3.75, "refractive_index": 1.94, "principal_refractive_indices": [1.873, 1.873, 2.06], "birefringence": 0.187, "reflectance_below_the_gap": 0.102, "electronic_polarisability_Å3_per_formula_unit": 9.62, "electronic_permittivity_tensor": [[3.51, 0, 0], [0, 3.51, 0], [0, 0, 4.24]], "born_charges_e": [{"site": "Sm", "mean": 4.43, "tensor": [[4.17, 0, 0], [0, 4.17, 0], [0, 0, 4.97]]}, {"site": "V", "mean": 3.96, "tensor": [[3.48, 0, 0], [0, 3.48, 0], [0, 0, 4.93]]}, {"site": "O", "mean": -2.1, "tensor": [[-0.8, 0, 0], [0, -3.02, -1.19], [0, -1.21, -2.48]]}]}, "structure": {"origin_choice": 2, "cell": {"a": 7.271, "c": 6.369}, "sites": [["Sm", "4a", 0, 0.75, 0.125], ["V", "4b", 0, 0.25, 0.375], ["O", "16h", 0, 0.069, 0.204]], "relaxed_in": "r²SCAN", "starting_structure": "a measured one from the Crystallography Open Database"}, "ground_state": {"method": "r²SCAN", "program": "our DFT code", "energy_above_hull_meV_per_atom": 0, "magnetic_order_without_4f_moments": "none"}, "run_times": {"this_property": ["Our DFT code, HSE06 single point (12 atoms, 3×3×3 k-mesh): 21 s on 16 vCPUs (AMD EPYC).", "Our DFT code, HSE06 DFPT permittivity and Born charges with their ground state (12 atoms, 3×3×3 k-mesh): 1.9 min on 16 vCPUs (AMD EPYC).", "Together these used 36 vCPU-minutes."]}}